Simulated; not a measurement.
{"formula": "Sc2Pd2BiSb", "space_group": "Pm", "property": "refractive index and optical absorption", "method": {"name": "r²SCAN by independent particles, moved to HSE06's gap, without excitons, local fields, phonons or spin–orbit coupling", "program": "dft", "known_error": "In our tests on 54 crystals with direct gaps over 1.2 eV, it missed the refractive index measured below the gap by 3% on average, while Abbe numbers were about a quarter too high, and absorption near the edge was often only half the measured."}, "notes": ["If p, d or f levels of Bi and Sb form a band edge, spin–orbit coupling mixes them, which can brighten a weak or forbidden transition, though not one that parity forbids.", "The onsets share the error of HSE06's gap. In our tests on nine compounds of Pd, Pt or Ir without moments, none an oxide, fluoride or chloride, HSE06 missed the measured gap by 0.3 eV on average, either way.", "The remaining notes are on the crystal's structure and ground state.", "The ground state's band edges weren't searched for again with spin–orbit coupling, so its gap with that may be too wide. The ground state's two gaps alone don't show whether spin–orbit coupling has inverted the bands.", "Without spin–orbit coupling, the gap in r²SCAN of a compound of Pb, Bi or Po can be far wider than the real one, as it is in PbTe and Bi₂Te₃."], "caution": "Some of these results are doubtful; see the notes after them.", "values": {"refractive_index_at_long_wavelengths": 4.23, "electronic_permittivity": 17.9, "refractive_index_at_589_nm": 4.46, "refractive_index_at_589_nm_by_polarisation": {"at 38° from a": 4.46, "along b": 4.47, "at 18° from c": 4.47}, "birefringence_at_long_wavelengths": 0.003, "birefringence_at_589_nm": 0.012, "abbe_number": null, "onset_of_direct_absorption_at_1_per_μm_eV": 1.09, "onset_above_band_gap_eV": 0.7, "onset_of_direct_absorption_at_10_per_μm_eV": 1.18, "direct_absorption_at_589_nm_per_μm": 38, "efficiency_of_an_ideal_solar_cell_0.5_μm_thick_by_direct_absorption_percent": 6.1}, "structure": {"cell": {"a": 11.093, "b": 4.527, "c": 11.1, "beta": 109.48}, "sites": [["Sc", "1a", 0, 0, 0], ["Sc", "1a", 0.2469, 0, 0.751], ["Sc", "1a", 0.4964, 0, 0.4941], ["Sc", "1a", 0.7498, 0, 0.2487], ["Sc", "1b", 0.1231, 0.5, 0.3705], ["Sc", "1b", 0.3723, 0.5, 0.1233], ["Sc", "1b", 0.626, 0.5, 0.8759], ["Sc", "1b", 0.8717, 0.5, 0.6233], ["Pd", "1a", 0.2441, 0, 0.9992], ["Pd", "1a", 0.4985, 0, 0.7486], ["Pd", "1a", 0.7424, 0, 0.4928], ["Pd", "1a", 0.9993, 0, 0.2441], ["Pd", "1b", 0.1223, 0.5, 0.6289], ["Pd", "1b", 0.3721, 0.5, 0.3668], ["Pd", "1b", 0.6293, 0.5, 0.1289], ["Pd", "1b", 0.8788, 0.5, 0.879], ["Bi", "1a", 0.4985, 0, 0.9997], ["Bi", "1a", 0.7491, 0, 0.7482], ["Bi", "1a", 0.9977, 0, 0.4976], ["Bi", "1b", 0.3723, 0.5, 0.6217], ["Sb", "1a", 0.2481, 0, 0.2478], ["Sb", "1b", 0.1237, 0.5, 0.8748], ["Sb", "1b", 0.6223, 0.5, 0.3727], ["Sb", "1b", 0.8745, 0.5, 0.1242]], "relaxed_in": "r²SCAN", "starting_structure": "a calculated one from the Open Quantum Materials Database"}, "ground_state": {"method": "r²SCAN", "program": "dft", "energy_above_hull_meV_per_atom": 1, "magnetic_order": "none"}, "notes_on_the_results": {"notes": ["Every transition is moved up by 0.11 eV, which makes the least direct gap 0.40 eV, as in HSE06. That is also its band gap, to within 0.02 eV.", "The transition across r²SCAN's least direct gap, at Γ, is forbidden or nearly so: its Kane energy 2|p|²/m is under 0.01 eV. The first transition at that point whose mean Kane energy is 1 eV or more lies 0.94 eV higher.", "Direct absorption that is under 1 per μm, but can still matter in a thick piece, begins at the least direct gap of 0.40 eV.", "The polarisations' onsets lie close together: their spread, from where one reaches 1 per μm to where all do, is 0.01 eV.", "Up to 7 eV, the mean ε₂, smoothed by 0.1 eV, has peaks of 22 at 2.8 eV, 15 at 4.2 eV, 12 at 5.4 eV and 9.8 at 6.4 eV.", "Light of 589 nm lies above the direct gap, so the index there is the real part of a complex one, which we haven't tested and which can change fast with the wavelength. The mean index doesn't rise from 656 nm to 486, where it is 4.57 and 4.34, so it has no Abbe number.", "Sunlight (AM1.5G) offers 67.0 mA/cm² above the band gap of 0.39 eV, of which a film 500 nm thick on a mirror, with no reflection at its front, absorbs 45.9. With only the radiative loss of a perfect absorber with that gap, a film's efficiency would be 6.1%.", "Spin–orbit coupling, which is left out, narrows the least direct gap by 0.09 eV, and may move the onsets by as much.", "Spin–orbit coupling may invert these bands, which would make this spectrum's edge false."]}, "run_times": {"this_property": ["HSE06 single point with band energies, 3 runs (24 atoms, 48 k-points): from 78 s (bands at 5 k-points) to 97 s (bands at 4 k-points) on 32 vCPUs, summing to 4.4 min.", "r²SCAN single point with independent-particle optics (24 atoms, 72 k-points, 36-point k-mesh for the optics, 355 bands, k·p interpolation between the k-points): 2.3 min on 16 vCPUs (AMD EPYC).", "r²SCAN single point with independent-particle optics (24 atoms, 72 k-points, 1 k-point for the optics, 110 empty bands): 81 s on 16 vCPUs (AMD EPYC).", "Together these used 3.3 vCPU-hours."]}}